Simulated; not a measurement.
{"property": "adsorption energy", "adsorbate": "Hacac", "adsorbate_name": "acetylacetone (enol)", "adsorbate_formula": "C5H8O2", "surface": "a free monolayer of MoS₂", "series": ["Adsorption of the β-diketones on a free monolayer of MoS₂, changing the end groups", "Adsorption of Hacac on layered materials, changing the material"], "definition": "The energy of the slab with one adsorbate, less those of the relaxed clean slab and the free adsorbate, so that a negative one means binding. It has no zero-point, thermal or spin–orbit term.", "method": "Plane-wave PAW DFT, with a dipole correction and Gaussian smearing of 0.01 eV, extrapolated to none. r²SCAN+rVV10 relaxed the slabs at a cutoff of 570 eV with a shifted 2×2 mesh. rev-vdW-DF2, RPBE-D3, HSE06-D3 and ωB97M-V are self-consistent single points on those structures, at 510 eV (570 for ωB97M-V). D3 is the dftd3 library's, with zero damping for RPBE and Becke–Johnson damping for HSE06. The free adsorbate is in a box, at Γ, relaxed from a conformer that the learned potential OrbMol chose. The DFT code's cutoffs are the middle of a smooth edge, and its single points have its search for lower electronic states. The slab's runs have no spin, and that with the adsorbate was tested for a magnetic state.", "slab": "The sheet has the bulk crystal's lattice, and one atom is held so that it can't drift. Its cell has 32 S and 16 Mo, and one adsorbate on one side, which is 0.72 per nm².", "search": "The learned potential PET-MAD with D3 and another learned potential proposed poses from 240 starts and 48 further moves. DFT took a few steps in 10 trials, and went on to relax 4. The search was for the whole molecule, and didn't look for its reactions, whose products may lie much lower. Starts were put in contact, so a barrier may lie between the gas and a structure here.", "known_errors": "Against 9 measured energies of hydrocarbons, N₂ and CO on graphite or graphene, r²SCAN+rVV10 passed our check. It missed them by 0.01 eV on average (3% of their mean), and changes between like cases by 0.02 eV (7%). The other methods' errors in the energies were 6% in rev-vdW-DF2 and 6% in RPBE-D3. No other layered crystal was checked, so this case counts as unchecked. In 76 adsorptions of molecules on silicon and, less often, its oxide and nitride, mostly weak ones, the mean differences from our values corrected to CCSD(T) were 8% (0.05 eV) for r²SCAN+rVV10, 10% for rev-vdW-DF2, 12% for ωB97M-V, 15% for RPBE-D3 and 17% for HSE06-D3. In 70 random cases, two searches that were at least as thorough as this one differed by over 0.05 eV in five (by up to 1.2 eV, or about 50%), and in a sixth only one of them found a minimum with the molecule whole. So a lower structure is missed in a few per cent or more. In 25 cases, 1.3 to 2 times the area moved the energy by 0.02 eV on average (1%), and 0.19 at most. In 27 cases on nine crystalline faces, a slab half as thick again moved it by 0.01 eV on average (1%) and 0.08 at most, but on rutile TiO₂(110) the thickness moved it by up to 0.3 eV (12%).", "adsorption_energy_eV": {"r²SCAN+rVV10": -0.54, "rev-vdW-DF2": -0.51, "RPBE-D3": -0.55, "HSE06-D3": -0.7, "ωB97M-V": -0.66}, "agreement": "The 5 functionals agree on the sign. They span 0.19 eV, or 35% of r²SCAN+rVV10's value.", "log10_of_the_desorption_rate_per_s": {"about": "Only an estimate, which takes the binding energy for the barrier. Its prefactor of 1e16 per second is assumed, and could be off by two or three powers of ten. Each 0.1 eV of error in the energy is about another, and r²SCAN+rVV10 mostly binds too strongly, so the true rate is probably higher, and may lie outside the range. A reaction may come first.", "150 °C": {"r²SCAN+rVV10": 10, "range_over_the_functionals": [8, 10]}, "300 °C": {"r²SCAN+rVV10": 11, "range_over_the_functionals": [10, 12]}}, "in_r²SCAN+rVV10": {"geometry": {"about": "A bond here is a distance within 0.4 Å of the sum of two covalent radii, or 0.3 Å with H.", "binding": "No atom of it is within bonding distance of the surface, and it has no ordinary hydrogen bond.", "pair_that_comes_nearest_to_a_bond_ang": {"adsorbate H to surface S": 2.94}, "height_of_its_lowest_O_over_the_outermost_S_ang": 3.0, "its_most_changed_bonds_free_and_adsorbed_ang": {"O–H": [[1.036, 1.026]]}, "largest_move_in_the_slab_but_for_H_ang": {"S": 0.01}, "shortest_distance_to_its_periodic_images_ang": 6.32}, "parts_of_the_energy_eV": {"straining_the_slab": 0.0, "straining_the_adsorbate": 0.01, "between_its_periodic_images_without_the_slab": -0.01, "joining_the_two_in_those_shapes": -0.54}, "rVV10's_term_within_the_whole_eV": -0.38, "bader_charges_e": {"net_on_the_adsorbate's_atoms": 0.0}, "dipole_of_the_free_adsorbate_debye": 3.12, "shift_of_the_vacuum_level_on_adsorption_eV": -0.22, "structure": {"about": "In Å, from the slab's nearest atom, with z along the outward normal.", "cell_ang": [[12.693, 0.0, 0.0], [-6.346, 10.992, 0.0], [0.0, 0.0, 24.0]], "adsorbate": ["C -5.94 -1.23 3.31", "C -4.59 -0.61 3.17", "O -4.48 0.63 3.01", "C -3.43 -1.45 3.25", "C -2.17 -0.89 3.23", "C -0.91 -1.66 3.38", "O -2.01 0.41 3.08", "H -6.07 -2.05 2.60", "H -6.72 -0.48 3.15", "H -6.05 -1.65 4.31", "H -3.54 -2.51 3.37", "H -0.40 -1.33 4.29", "H -1.10 -2.73 3.43", "H -0.24 -1.45 2.55", "H -2.96 0.78 3.01"], "nearest_atoms_of_the_slab": ["S 0.00 0.00 0.00", "S -4.75 -2.75 0.00", "S -3.17 0.00 -0.01", "S -1.59 -2.75 0.00", "S -6.34 0.00 0.00", "S -7.93 -2.75 0.00", "S 1.59 -2.75 0.01", "S -4.75 2.74 0.00", "S -1.58 2.74 0.00", "Mo 0.00 -1.83 -1.55"]}}, "orbital_levels_from_the_vacuum_eV": {"about": "A thin slab's edges differ from a thick crystal's, and may be those of either face. An empty level within 1.2 eV of the vacuum is left out.", "r²SCAN+rVV10": {"clean_slab_over_the_whole_zone": {"highest_filled": -6.16, "lowest_empty": -4.4}, "free_adsorbate": {"highest_filled": -6.14, "lowest_empty": -2.11}, "clean_slab_on_the_mesh": {"highest_filled": -6.19, "lowest_empty": -4.34}, "with_the_adsorbate_on_the_mesh": {"highest_filled": -5.96, "lowest_empty": -4.12, "shares_of_those_on_the_adsorbate": [0.01, 0.0]}}, "HSE06": {"clean_slab_over_the_whole_zone": {"highest_filled": -6.38, "lowest_empty": -4.23}, "free_adsorbate": {"highest_filled": -6.67, "lowest_empty": -1.78}, "clean_slab_on_the_mesh": {"highest_filled": -6.44, "lowest_empty": -4.16}, "with_the_adsorbate_on_the_mesh": {"highest_filled": -6.23, "lowest_empty": -3.95, "shares_of_those_on_the_adsorbate": [0.0, 0.0]}}}, "runs_below": "They are those on the slab with its adsorbate, and any that ran out of memory. The references' had like inputs, and are left out with their warnings. The first steps were stopped after six on purpose, which the DFT code can call a failure.", "run_times": ["relaxations with a learned potential, and not DFT (63 atoms): 17 s on one shared H100.", "search for poses with the learned potential PET-MAD-S 1.6.0 and D3 (63 atoms): 776 s on 16 vCPUs (AMD EPYC).", "r²SCAN+rVV10 first steps from several poses in the DFT code, 3 runs (63 atoms): 334 to 601 s each on 8 vCPUs (AMD EPYC).", "r²SCAN+rVV10 relaxation, 4 runs (63 atoms): 58 to 488 s each on 8 vCPUs (AMD EPYC).", "r²SCAN+rVV10 single point, 2 runs (63 atoms): 664 to 931 s each on 8 vCPUs (AMD EPYC, Intel Xeon).", "rev-vdW-DF2 and RPBE single points (63 atoms): 68 s on 8 vCPUs (AMD EPYC).", "HSE06 single point (63 atoms): 24 s on one H200.", "ωB97M-V single point (63 atoms): 42 s on one H200."]}